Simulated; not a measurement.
{"material": "Ti₂Ga₃ on Ge(001)", "family": "metallic compounds on silicon and germanium", "design": {"semiconductor": "Ge", "face": "(001)", "contact": "Ti2Ga3"}, "name": "Ti₂Ga₃ on Ge(001)", "semiconductor": "Ge", "semiconductor_face": "(001)", "contact": "Ti2Ga3", "contact_structure": "relaxed from COD 1522704", "contact_space_group": "P4/m", "spin": "none, so any magnetic order is left out", "terminating_element": null, "segregated_element": null, "method": "Periodic cells of alternating semiconductor and contact, each with two interfaces and its own orientation of the contact, which takes the strain. The learned potential PET-MAD chose each cell's endings and arrangement. Our DFT code then relaxed all but the semiconductor's middle in r²SCAN (PAW, 480 eV). A barrier joins r²SCAN's Fermi level to the bulk's HSE06 band edges through the electrostatic potential in that middle, with spin–orbit coupling in the valence edge. It and the interface energy are means of the cell's two interfaces. The interface energy is against the bulk semiconductor and the strained contact, whose strain energy is the learned potential's, at the chemical potentials given, which are in the middle of any range that is left free, and against the pure element for any added atoms. That with no reservoir has each cell at the potentials that favour it least, of those that the two crystals allow. A relaxation has settled once its forces are under 0.12 eV/Å and the next step promises under 0.03 eV, or once they are under 0.35 eV/Å and two steps have gained under 0.03 eV.", "check_against_measurements": {"summary": "This method failed its comparison with measurements on such contacts. Against published barriers of 12 compound contacts on Si and Ge, half of them sputtered nitrides and most with one reading, it was 0.30 eV off (root mean square). The difference between two contacts was 0.36 eV off, which is worse than the 0.26 eV of predicting none, and had the right sign in only 7 of 18 pairs that differ by 0.2 eV or more. Three of the nitrides, including the worst miss, had an amorphous layer at the interface, which the calculation lacks, but it fails without them too. SiGe and interface energies are unchecked. So these values are this method's, and aren't known to be a real contact's.", "properties": {}}, "known_limit": "In the comparison with measurements, six of the seven contacts on Ge whose electron barriers were calculated under 0.35 eV measure 0.49 to 0.60 eV. So a low calculated electron barrier on Ge, or a high one for holes, is probably not a real contact's.", "notes": ["every interface is clean and at 0 K; the search lets the outer 3 to 4 Å of each crystal mix, which for a reactive metal can take up most or all of the contact, as that may be only 11 Å thick", "the search is short and can miss the lowest arrangement, and the barriers have no image lowering or band bending", "the k-mesh is shifted to leave out the zone's centre, so states at a band's very edge aren't sampled; a negative barrier means that the Fermi level lies in the band, and its size is rough", "VASP supplied the band edges' small steps from the k-mesh to the true extrema, and the spin–orbit shift"], "caution": "Some of these results are doubtful; see the notes after them.", "electron_barrier_eV": 0.44, "hole_barrier_eV": 0.21, "hse06_band_gap_eV": 0.65, "interface_energy_J_per_m2": 0.79, "interface_energy_with_no_reservoir_J_per_m2": 1.32, "values_are": "means over the cells", "cells_without_a_result": 0, "barrier_standard_error_eV": 0.12, "barrier_standard_error_is": "from these cells' scatter", "chemical_potentials_against_the_elements_eV": {"Ge": 0.0, "Ti": -0.64, "Ga": -0.43}, "cells": [{"contact_face": "(001)", "contact_strains_percent": [1.7, 1.7], "area_angstrom2": 80.5, "formula": "Ga38Ge85Ti33", "electron_barrier_eV": 0.65, "hole_barrier_eV": 0.01, "interface_energy_J_per_m2": 0.78, "depth_of_the_deepest_atom_whose_bonding_differs_from_the_bulks_angstrom": 4.3, "k_mesh": [4, 4, 1], "largest_force_eV_per_angstrom": 0.1, "relaxation_settled": true, "thickest_mixed_layer_angstrom": 2.3, "contact_atoms": 71, "contact_atoms_over_3.6_angstrom_from_the_semiconductors": 46, "structure_from_the_learned_potential": {"lattice_angstrom": [[4.013, 8.027, 0.0], [-8.027, 4.013, 0.0], [-3.752, 1.043, 37.349]], "species": ["Ga", "Ga", "Ga", "Ga", "Ga", "Ga", "Ga", "Ga", "Ga", "Ga", "Ti", "Ga", "Ti", "Ti", "Ti", "Ti", "Ti", "Ti", "Ti", "Ge", "Ge", "Ge", "Ge", "Ge", "Ge", "Ge", "Ge", "Ga", "Ge", "Ti", "Ge", "Ge", "Ge", "Ge", "Ge", "Ge", "Ge", "Ge", "Ge", "Ge", "Ge", "Ge", "Ge", "Ge", "Ge", "Ge", "Ge", "Ge", "Ge", "Ge", "Ge", "Ge", "Ge", "Ge", "Ge", "Ge", "Ge", "Ge", "Ge", "Ge", "Ge", "Ge", "Ge", "Ge", "Ge", "Ge", "Ge", "Ge", "Ge", "Ge", "Ge", "Ge", "Ge", "Ge", "Ge", "Ge", "Ge", "Ge", "Ge", "Ge", "Ge", "Ge", "Ge", "Ge", "Ge", "Ge", "Ge", "Ge", "Ge", "Ge", "Ge", "Ge", "Ge", "Ge", "Ge", "Ge", "Ge", "Ge", "Ge", "Ge", "Ge", "Ge", "Ge", "Ge", "Ge", "Ge", "Ti", "Ti", "Ti", "Ti", "Ti", "Ti", "Ga", "Ti", "Ti", "Ga", "Ga", "Ga", "Ga", "Ga", "Ga", "Ga", "Ga", "Ga", "Ga", "Ga", "Ti", "Ti", "Ti", "Ti", "Ti", "Ti", "Ti", "Ti", "Ga", "Ga", "Ga", "Ga", "Ga", "Ga", "Ga", "Ga", "Ga", "Ga", "Ga", "Ga", "Ti", "Ti", "Ti", "Ti", "Ti", "Ti", "Ti", "Ti", "Ga", "Ga"], "cartesian_positions_angstrom": [[1.114, 7.656, -16.283], [0.816, 4.929, -16.285], [-1.639, 7.948, -16.271], [-2.602, 2.432, -16.256], [0.385, 1.946, -16.257], [-4.15, 11.383, -16.259], [-2.183, 5.35, -16.258], [-4.626, 8.413, -16.246], [-5.167, 2.925, -16.234], [-4.901, 5.661, -16.228], [-1.325, 1.035, -14.343], [-2.899, 9.658, -14.317], [-0.216, 9.212, -14.323], [-3.277, 6.999, -14.285], [-0.479, 6.201, -14.284], [-6.438, 4.262, -14.278], [2.444, 6.121, -14.277], [1.657, 3.302, -14.272], [-3.439, 4.108, -14.136], [-0.879, 3.53, -14.073], [-5.072, 5.713, -12.564], [-4.565, 8.326, -12.502], [1.078, 7.683, -12.433], [3.824, 7.747, -12.41], [-5.175, 2.784, -12.367], [-1.561, 8.002, -12.36], [-2.064, 5.396, -12.209], [-2.555, 2.293, -12.203], [0.627, 4.852, -12.206], [0.448, 2.187, -11.822], [-4.264, 9.982, -10.754], [-1.937, 10.069, -10.035], [-1.449, 2.072, -9.967], [-5.406, 6.01, -9.948], [1.506, 6.075, -9.918], [-2.744, 5.944, -9.852], [-1.98, 8.003, -8.617], [1.976, 8.128, -8.582], [2.006, 4.028, -8.541], [-5.952, 4.028, -8.541], [-2.046, 3.971, -8.52], [4.009, 8.036, -7.16], [-3.986, 8.094, -7.126], [0.003, 8.04, -7.123], [-0.014, 3.997, -7.116], [-4.005, 3.957, -7.051], [-0.012, 10.004, -5.649], [-4.005, 6.038, -5.704], [-4.006, 10.07, -5.682], [-0.006, 1.998, -5.69], [0.011, 6.016, -5.7], [2.007, 6.02, -4.257], [-2.007, 2.007, -4.257], [-2.007, 6.02, -4.257], [-2.007, 10.033, -4.257], [-6.02, 6.02, -4.257], [2.007, 8.027, -2.838], [-2.007, 4.013, -2.838], [-2.007, 8.027, -2.838], [-6.02, 4.013, -2.838], [-6.02, 8.027, -2.838], [-4.013, 8.027, -1.419], [0.0, 0.0, -1.419], [0.0, 4.013, -1.419], [0.0, 8.027, -1.419], [-4.013, 4.013, -1.419], [-4.013, 10.033, 0.0], [0.0, 2.007, 0.0], [0.0, 6.02, 0.0], [0.0, 10.033, 0.0], [-4.013, 6.02, 0.0], [-2.007, 6.02, 1.419], [-2.007, 10.033, 1.419], [-6.02, 6.02, 1.419], [2.007, 6.02, 1.419], [-2.007, 2.007, 1.419], [-2.007, 8.027, 2.838], [-6.02, 4.013, 2.838], [-6.02, 8.027, 2.838], [2.007, 8.027, 2.838], [-2.007, 4.013, 2.838], [0.0, 4.013, 4.257], [0.0, 8.027, 4.257], [-4.013, 4.013, 4.257], [-4.013, 8.027, 4.257], [0.0, 0.0, 4.257], [0.016, 5.996, 5.718], [0.01, 10.049, 5.805], [-3.985, 6.021, 5.655], [-4.027, 10.008, 5.682], [-0.075, 2.039, 5.702], [2.05, 5.196, 6.939], [-6.031, 6.679, 6.861], [-1.996, 5.389, 7.055], [-1.996, 2.855, 7.176], [-2.118, 10.009, 7.217], [2.976, 7.952, 9.146], [0.224, 8.313, 9.217], [-6.278, 3.494, 9.229], [-0.313, 5.53, 9.342], [-5.918, 6.261, 9.267], [-2.986, 5.848, 9.34], [-5.47, 9.21, 9.349], [-3.447, 3.027, 9.4], [-2.543, 8.714, 9.376], [-0.741, 2.626, 9.481], [-4.27, 7.333, 11.116], [0.925, 4.049, 11.187], [-3.986, 10.316, 11.199], [-7.287, 5.068, 11.206], [-1.272, 7.154, 11.256], [-1.034, 10.082, 11.27], [1.372, 6.747, 11.292], [-2.008, 4.278, 11.31], [-2.219, 1.317, 11.325], [-4.64, 4.686, 11.468], [-5.387, 8.997, 13.181], [-5.926, 6.43, 13.199], [-2.66, 8.704, 13.198], [-0.329, 5.448, 13.225], [-2.937, 6.0, 13.222], [-0.613, 2.682, 13.228], [-6.374, 3.417, 13.233], [3.1, 7.952, 13.233], [0.099, 8.409, 13.253], [-3.386, 2.971, 13.267], [-1.273, 7.15, 15.197], [-7.28, 5.141, 15.199], [-4.21, 7.341, 15.2], [-2.188, 1.311, 15.191], [-1.089, 10.082, 15.206], [0.938, 4.069, 15.187], [-4.021, 10.26, 15.188], [-2.001, 4.255, 15.194], [-4.644, 4.699, 15.203], [1.373, 6.701, 15.202], [0.122, 8.419, 17.164], [-5.907, 6.413, 17.158], [-2.931, 5.958, 17.159], [3.087, 7.96, 17.161], [-6.359, 3.435, 17.165], [-0.332, 5.448, 17.161], [-5.397, 9.009, 17.166], [-3.382, 2.984, 17.162], [-2.64, 8.714, 17.165], [-0.631, 2.691, 17.16], [-1.26, 7.153, 19.118], [-7.283, 5.142, 19.113], [-4.21, 7.329, 19.121], [-2.179, 1.313, 19.14], [-1.068, 10.094, 19.14], [0.916, 4.066, 19.133], [-4.02, 10.277, 19.141], [-2.009, 4.252, 19.13], [-4.645, 4.698, 19.128], [1.374, 6.703, 19.131]]}, "structure_relaxed_in_r2scan": {"lattice_angstrom": [[4.013, 8.027, 0.0], [-8.027, 4.013, 0.0], [-3.757, 1.008, 37.316]], "species": ["Ga", "Ga", "Ga", "Ga", "Ga", "Ga", "Ga", "Ga", "Ga", "Ga", "Ti", "Ga", "Ti", "Ti", "Ti", "Ti", "Ti", "Ti", "Ti", "Ge", "Ge", "Ge", "Ge", "Ge", "Ge", "Ge", "Ge", "Ga", "Ge", "Ti", "Ge", "Ge", "Ge", "Ge", "Ge", "Ge", "Ge", "Ge", "Ge", "Ge", "Ge", "Ge", "Ge", "Ge", "Ge", "Ge", "Ge", "Ge", "Ge", "Ge", "Ge", "Ge", "Ge", "Ge", "Ge", "Ge", "Ge", "Ge", "Ge", "Ge", "Ge", "Ge", "Ge", "Ge", "Ge", "Ge", "Ge", "Ge", "Ge", "Ge", "Ge", "Ge", "Ge", "Ge", "Ge", "Ge", "Ge", "Ge", "Ge", "Ge", "Ge", "Ge", "Ge", "Ge", "Ge", "Ge", "Ge", "Ge", "Ge", "Ge", "Ge", "Ge", "Ge", "Ge", "Ge", "Ge", "Ge", "Ge", "Ge", "Ge", "Ge", "Ge", "Ge", "Ge", "Ge", "Ge", "Ti", "Ti", "Ti", "Ti", "Ti", "Ti", "Ga", "Ti", "Ti", "Ga", "Ga", "Ga", "Ga", "Ga", "Ga", "Ga", "Ga", "Ga", "Ga", "Ga", "Ti", "Ti", "Ti", "Ti", "Ti", "Ti", "Ti", "Ti", "Ga", "Ga", "Ga", "Ga", "Ga", "Ga", "Ga", "Ga", "Ga", "Ga", "Ga", "Ga", "Ti", "Ti", "Ti", "Ti", "Ti", "Ti", "Ti", "Ti", "Ga", "Ga"], "cartesian_positions_angstrom": [[1.12, 7.681, -16.256], [0.812, 4.965, -16.247], [-1.612, 7.959, -16.256], [-2.595, 2.452, -16.249], [0.409, 1.98, -16.224], [-4.166, 11.423, -16.241], [-2.184, 5.374, -16.24], [-4.655, 8.421, -16.229], [-5.16, 2.98, -16.23], [-4.906, 5.694, -16.203], [-1.327, 1.083, -14.335], [-2.888, 9.666, -14.384], [-0.23, 9.288, -14.36], [-3.288, 7.022, -14.32], [-0.487, 6.208, -14.263], [-6.453, 4.252, -14.255], [2.486, 6.144, -14.278], [1.647, 3.37, -14.194], [-3.424, 4.133, -14.134], [-0.891, 3.568, -14.122], [-5.076, 5.724, -12.531], [-4.465, 8.338, -12.511], [1.057, 7.744, -12.49], [3.812, 7.788, -12.388], [-5.164, 2.788, -12.335], [-1.555, 8.038, -12.349], [-2.055, 5.396, -12.184], [-2.582, 2.309, -12.168], [0.607, 4.898, -12.122], [0.387, 2.204, -11.816], [-4.242, 9.992, -10.781], [-1.94, 10.03, -10.019], [-1.458, 2.048, -9.96], [-5.291, 5.971, -9.915], [1.558, 5.986, -9.91], [-2.687, 5.932, -9.813], [-2.008, 7.989, -8.569], [1.926, 8.094, -8.604], [2.002, 3.979, -8.536], [-5.954, 3.992, -8.539], [-2.043, 3.942, -8.497], [3.986, 8.02, -7.18], [-4.01, 8.067, -7.1], [-0.013, 8.022, -7.107], [-0.012, 3.969, -7.104], [-4.009, 3.946, -7.04], [-0.018, 9.99, -5.64], [-4.006, 6.018, -5.694], [-4.009, 10.062, -5.683], [-0.014, 1.974, -5.69], [0.017, 6.002, -5.696], [2.007, 6.02, -4.257], [-2.007, 2.007, -4.257], [-2.007, 6.02, -4.257], [-2.007, 10.033, -4.257], [-6.02, 6.02, -4.257], [2.007, 8.027, -2.838], [-2.007, 4.013, -2.838], [-2.007, 8.027, -2.838], [-6.02, 4.013, -2.838], [-6.02, 8.027, -2.838], [-4.013, 8.027, -1.419], [0.0, 0.0, -1.419], [0.0, 4.013, -1.419], [0.0, 8.027, -1.419], [-4.013, 4.013, -1.419], [-4.013, 10.033, 0.0], [0.0, 2.007, 0.0], [0.0, 6.02, 0.0], [0.0, 10.033, 0.0], [-4.013, 6.02, 0.0], [-2.007, 6.02, 1.419], [-2.007, 10.033, 1.419], [-6.02, 6.02, 1.419], [2.007, 6.02, 1.419], [-2.007, 2.007, 1.419], [-2.007, 8.027, 2.838], [-6.02, 4.013, 2.838], [-6.02, 8.027, 2.838], [2.007, 8.027, 2.838], [-2.007, 4.013, 2.838], [0.0, 4.013, 4.257], [0.0, 8.027, 4.257], [-4.013, 4.013, 4.257], [-4.013, 8.027, 4.257], [0.0, 0.0, 4.257], [0.016, 5.997, 5.726], [0.01, 10.055, 5.781], [-3.992, 6.024, 5.643], [-4.017, 10.009, 5.681], [-0.082, 2.04, 5.691], [2.054, 5.19, 6.924], [-6.036, 6.679, 6.842], [-2.013, 5.38, 7.01], [-2.005, 2.844, 7.116], [-2.097, 10.021, 7.224], [3.016, 7.975, 9.164], [0.225, 8.344, 9.196], [-6.291, 3.482, 9.268], [-0.318, 5.493, 9.328], [-5.967, 6.282, 9.26], [-2.959, 5.84, 9.317], [-5.408, 9.191, 9.33], [-3.427, 3.003, 9.375], [-2.542, 8.703, 9.408], [-0.707, 2.666, 9.464], [-4.27, 7.271, 11.136], [0.943, 4.073, 11.224], [-4.02, 10.307, 11.239], [-7.23, 5.061, 11.246], [-1.267, 7.149, 11.265], [-1.051, 10.119, 11.289], [1.364, 6.74, 11.34], [-2.038, 4.285, 11.324], [-2.196, 1.304, 11.334], [-4.631, 4.682, 11.536], [-5.366, 8.981, 13.198], [-5.941, 6.438, 13.217], [-2.653, 8.706, 13.202], [-0.344, 5.423, 13.227], [-2.93, 6.027, 13.236], [-0.617, 2.685, 13.223], [-6.379, 3.396, 13.25], [3.105, 7.971, 13.237], [0.087, 8.414, 13.244], [-3.357, 2.955, 13.272], [-1.249, 7.14, 15.199], [-7.26, 5.13, 15.201], [-4.216, 7.322, 15.21], [-2.194, 1.291, 15.187], [-1.072, 10.095, 15.196], [0.942, 4.083, 15.186], [-4.035, 10.269, 15.188], [-2.019, 4.27, 15.191], [-4.643, 4.697, 15.22], [1.374, 6.699, 15.208], [0.108, 8.421, 17.164], [-5.922, 6.418, 17.153], [-2.926, 5.976, 17.156], [3.095, 7.974, 17.162], [-6.368, 3.412, 17.159], [-0.336, 5.429, 17.156], [-5.382, 9.0, 17.164], [-3.363, 2.972, 17.156], [-2.637, 8.711, 17.162], [-0.634, 2.693, 17.153], [-1.253, 7.132, 19.12], [-7.264, 5.132, 19.099], [-4.224, 7.316, 19.116], [-2.193, 1.305, 19.135], [-1.056, 10.108, 19.13], [0.926, 4.074, 19.135], [-4.031, 10.28, 19.135], [-2.026, 4.27, 19.111], [-4.644, 4.695, 19.11], [1.374, 6.706, 19.126]]}}, {"contact_face": "(100)", "contact_strains_percent": [0.9, -3.5], "area_angstrom2": 96.6, "formula": "Ga54Ge101Ti45", "electron_barrier_eV": 0.42, "hole_barrier_eV": 0.23, "interface_energy_J_per_m2": 0.78, "rough_electron_barriers_at_the_semiconductors_upper_and_lower_faces_from_the_field_in_its_middle_eV": [0.51, 0.34], "k_mesh": [4, 2, 1], "largest_force_eV_per_angstrom": 0.069, "relaxation_settled": true, "thickest_mixed_layer_angstrom": 2.3, "contact_atoms": 99, "contact_atoms_over_3.6_angstrom_from_the_semiconductors": 62, "structure_from_the_learned_potential": {"lattice_angstrom": [[8.027, 0.0, 0.0], [0.0, 12.04, 0.0], [3.992, -0.855, 39.374]], "species": ["Ga", "Ga", "Ga", "Ga", "Ti", "Ti", "Ti", "Ti", "Ga", "Ga", "Ga", "Ga", "Ga", "Ti", "Ti", "Ga", "Ti", "Ti", "Ge", "Ga", "Ti", "Ti", "Ge", "Ge", "Ge", "Ge", "Ti", "Ti", "Ge", "Ti", "Ge", "Ge", "Ge", "Ge", "Ge", "Ge", "Ge", "Ge", "Ge", "Ge", "Ge", "Ge", "Ge", "Ge", "Ge", "Ge", "Ge", "Ge", "Ge", "Ge", "Ge", "Ge", "Ge", "Ge", "Ge", "Ge", "Ge", "Ge", "Ge", "Ge", "Ge", "Ge", "Ge", "Ge", "Ge", "Ge", "Ge", "Ge", "Ge", "Ge", "Ge", "Ge", "Ge", "Ge", "Ge", "Ge", "Ge", "Ge", "Ge", "Ge", "Ge", "Ge", "Ge", "Ge", "Ge", "Ge", "Ge", "Ge", "Ge", "Ge", "Ge", "Ge", "Ge", "Ge", "Ge", "Ge", "Ge", "Ge", "Ge", "Ge", "Ge", "Ge", "Ge", "Ge", "Ge", "Ge", "Ge", "Ge", "Ge", "Ge", "Ge", "Ge", "Ge", "Ge", "Ge", "Ge", "Ge", "Ge", "Ge", "Ge", "Ge", "Ge", "Ge", "Ge", "Ti", "Ti", "Ti", "Ti", "Ga", "Ga", "Ga", "Ge", "Ti", "Ti", "Ti", "Ti", "Ga", "Ga", "Ga", "Ga", "Ti", "Ti", "Ti", "Ti", "Ga", "Ga", "Ga", "Ga", "Ga", "Ga", "Ga", "Ga", "Ga", "Ga", "Ga", "Ga", "Ti", "Ti", "Ti", "Ti", "Ga", "Ga", "Ga", "Ga", "Ti", "Ti", "Ti", "Ti", "Ga", "Ga", "Ga", "Ga", "Ti", "Ti", "Ti", "Ti", "Ga", "Ga", "Ga", "Ga", "Ti", "Ti", "Ti", "Ti", "Ga", "Ga", "Ga", "Ga", "Ga", "Ga", "Ga", "Ga", "Ga", "Ga", "Ga", "Ga", "Ti", "Ti", "Ti", "Ti"], "cartesian_positions_angstrom": [[4.019, 11.358, -15.338], [8.033, 5.337, -15.26], [8.032, 11.343, -15.27], [4.019, 5.36, -15.202], [1.976, 1.066, -14.953], [6.064, 1.067, -14.952], [5.981, 7.204, -14.807], [2.058, 7.205, -14.808], [4.021, 9.024, -14.339], [4.022, 2.919, -14.231], [8.033, 9.01, -14.2], [8.035, 2.933, -14.172], [8.035, 6.7, -13.176], [6.089, 4.86, -13.082], [1.956, 4.862, -13.08], [4.023, 0.562, -13.146], [5.863, 10.674, -13.073], [2.18, 10.676, -13.072], [4.023, 6.728, -12.925], [8.036, 0.422, -12.919], [5.979, 2.066, -12.319], [2.067, 2.063, -12.319], [4.022, 3.859, -11.815], [4.024, 9.244, -11.716], [8.038, 9.775, -11.687], [8.037, 3.477, -11.618], [6.268, 7.778, -11.487], [1.782, 7.782, -11.494], [8.038, 5.827, -10.839], [4.026, 12.028, -10.67], [2.086, 10.29, -10.149], [5.971, 10.294, -10.156], [2.721, 5.726, -10.171], [5.317, 5.725, -10.171], [5.424, 2.052, -9.782], [2.626, 2.051, -9.784], [2.022, 8.042, -8.788], [6.012, 8.044, -8.788], [2.062, 0.066, -8.414], [5.973, 0.063, -8.413], [2.123, 4.039, -8.448], [5.917, 4.041, -8.445], [8.03, 8.034, -7.28], [4.018, 8.038, -7.277], [8.033, 4.037, -7.178], [8.03, 0.004, -7.086], [4.017, 11.946, -6.951], [4.019, 4.049, -6.933], [4.014, 1.987, -5.632], [4.014, 6.108, -5.675], [4.014, 9.919, -5.659], [0.001, 2.047, -5.698], [0.002, 6.056, -5.742], [0.001, 9.985, -5.72], [6.02, 10.033, -4.257], [6.02, 2.007, -4.257], [6.02, 6.02, -4.257], [2.007, 10.033, -4.257], [2.007, 2.007, -4.257], [2.007, 6.02, -4.257], [6.02, 12.04, -2.838], [6.02, 4.013, -2.838], [6.02, 8.027, -2.838], [2.007, 12.04, -2.838], [2.007, 4.013, -2.838], [2.007, 8.027, -2.838], [0.0, 8.027, -1.419], [0.0, 0.0, -1.419], [0.0, 4.013, -1.419], [4.013, 8.027, -1.419], [4.013, 0.0, -1.419], [4.013, 4.013, -1.419], [0.0, 10.033, 0.0], [0.0, 2.007, 0.0], [0.0, 6.02, 0.0], [4.013, 10.033, 0.0], [4.013, 2.007, 0.0], [4.013, 6.02, 0.0], [2.007, 6.02, 1.419], [2.007, 10.033, 1.419], [2.007, 2.007, 1.419], [6.02, 6.02, 1.419], [6.02, 10.033, 1.419], [6.02, 2.007, 1.419], [2.007, 8.027, 2.838], [2.007, 12.04, 2.838], [2.007, 4.013, 2.838], [6.02, 8.027, 2.838], [6.02, 12.04, 2.838], [6.02, 4.013, 2.838], [4.013, 4.013, 4.257], [4.013, 8.027, 4.257], [4.013, 0.0, 4.257], [8.027, 4.013, 4.257], [8.027, 8.027, 4.257], [8.027, 0.0, 4.257], [4.009, 6.048, 5.652], [4.015, 10.044, 5.793], [4.006, 1.97, 5.628], [8.022, 6.05, 5.655], [8.028, 10.043, 5.796], [8.02, 1.97, 5.628], [6.011, 1.908, 7.005], [1.998, 1.908, 7.006], [2.003, 6.11, 7.06], [6.013, 6.111, 7.06], [6.018, 10.077, 7.32], [2.01, 10.078, 7.319], [6.015, 3.997, 8.218], [2.002, 3.998, 8.219], [2.015, 7.974, 8.701], [6.006, 7.973, 8.704], [1.998, 0.137, 8.79], [6.004, 0.138, 8.79], [-0.005, 3.617, 9.484], [4.008, 3.625, 9.484], [8.012, 1.224, 10.058], [3.999, 1.234, 10.062], [-0.004, 8.118, 10.154], [4.007, 8.117, 10.189], [8.009, 10.405, 11.366], [3.995, 10.407, 11.404], [3.99, 4.721, 11.617], [8.003, 4.694, 11.626], [6.0, 0.249, 11.608], [1.992, 0.25, 11.608], [1.928, 6.554, 11.818], [6.051, 6.554, 11.819], [3.994, 2.169, 12.62], [8.007, 2.164, 12.623], [3.993, 8.189, 12.794], [8.005, 8.212, 12.819], [1.988, 4.018, 13.333], [5.994, 4.019, 13.333], [6.015, 9.984, 13.334], [1.972, 9.984, 13.335], [3.991, 11.784, 13.728], [8.004, 11.786, 13.736], [3.99, 5.809, 13.919], [8.004, 5.77, 13.952], [1.987, 1.376, 14.44], [5.998, 1.376, 14.44], [6.011, 7.422, 14.549], [1.971, 7.422, 14.549], [8.004, 3.233, 15.106], [3.991, 3.236, 15.105], [3.991, 9.303, 15.175], [8.005, 9.316, 15.21], [5.996, 11.166, 15.744], [5.994, 5.126, 15.792], [2.0, 11.166, 15.744], [2.0, 5.126, 15.792], [8.006, 7.044, 16.467], [8.006, 1.011, 16.392], [3.992, 7.052, 16.459], [3.993, 1.018, 16.396], [6.0, 8.911, 17.049], [6.001, 2.87, 17.028], [1.988, 8.912, 17.05], [1.987, 2.87, 17.028], [8.007, 10.556, 17.762], [8.007, 4.514, 17.767], [3.994, 10.555, 17.754], [3.993, 4.514, 17.772], [5.999, 6.31, 18.159], [6.003, 0.301, 18.126], [1.989, 6.31, 18.159], [1.986, 0.301, 18.126], [8.008, 8.144, 18.938], [8.008, 2.122, 18.933], [3.995, 8.143, 18.937], [3.995, 2.121, 18.927], [6.001, 9.973, 19.714], [6.003, 3.953, 19.747], [1.99, 9.973, 19.714], [1.988, 3.953, 19.747], [8.006, 5.738, 20.113], [8.007, 11.769, 20.102], [3.993, 5.737, 20.126], [3.994, 11.771, 20.094], [6.0, 7.375, 20.829], [6.0, 1.371, 20.843], [1.991, 7.375, 20.829], [1.991, 1.371, 20.843], [8.009, 9.247, 21.416], [8.009, 3.236, 21.451], [3.996, 9.24, 21.414], [3.996, 3.23, 21.443], [6.004, 11.134, 22.07], [6.006, 5.135, 22.149], [2.005, 11.134, 22.07], [1.999, 5.136, 22.149], [8.01, 7.01, 22.703], [8.011, 0.983, 22.717], [3.997, 7.001, 22.744], [3.997, 1.003, 22.726], [5.98, 8.875, 23.304], [6.02, 2.865, 23.376], [2.016, 8.874, 23.304], [1.978, 2.865, 23.375]]}, "structure_relaxed_in_r2scan": {"lattice_angstrom": [[8.027, 0.0, 0.0], [0.0, 12.04, 0.0], [3.991, -0.846, 39.335]], "species": ["Ga", "Ga", "Ga", "Ga", "Ti", "Ti", "Ti", "Ti", "Ga", "Ga", "Ga", "Ga", "Ga", "Ti", "Ti", "Ga", "Ti", "Ti", "Ge", "Ga", "Ti", "Ti", "Ge", "Ge", "Ge", "Ge", "Ti", "Ti", "Ge", "Ti", "Ge", "Ge", "Ge", "Ge", "Ge", "Ge", "Ge", "Ge", "Ge", "Ge", "Ge", "Ge", "Ge", "Ge", "Ge", "Ge", "Ge", "Ge", "Ge", "Ge", "Ge", "Ge", "Ge", "Ge", "Ge", "Ge", "Ge", "Ge", "Ge", "Ge", "Ge", "Ge", "Ge", "Ge", "Ge", "Ge", "Ge", "Ge", "Ge", "Ge", "Ge", "Ge", "Ge", "Ge", "Ge", "Ge", "Ge", "Ge", "Ge", "Ge", "Ge", "Ge", "Ge", "Ge", "Ge", "Ge", "Ge", "Ge", "Ge", "Ge", "Ge", "Ge", "Ge", "Ge", "Ge", "Ge", "Ge", "Ge", "Ge", "Ge", "Ge", "Ge", "Ge", "Ge", "Ge", "Ge", "Ge", "Ge", "Ge", "Ge", "Ge", "Ge", "Ge", "Ge", "Ge", "Ge", "Ge", "Ge", "Ge", "Ge", "Ge", "Ge", "Ge", "Ge", "Ti", "Ti", "Ti", "Ti", "Ga", "Ga", "Ga", "Ge", "Ti", "Ti", "Ti", "Ti", "Ga", "Ga", "Ga", "Ga", "Ti", "Ti", "Ti", "Ti", "Ga", "Ga", "Ga", "Ga", "Ga", "Ga", "Ga", "Ga", "Ga", "Ga", "Ga", "Ga", "Ti", "Ti", "Ti", "Ti", "Ga", "Ga", "Ga", "Ga", "Ti", "Ti", "Ti", "Ti", "Ga", "Ga", "Ga", "Ga", "Ti", "Ti", "Ti", "Ti", "Ga", "Ga", "Ga", "Ga", "Ti", "Ti", "Ti", "Ti", "Ga", "Ga", "Ga", "Ga", "Ga", "Ga", "Ga", "Ga", "Ga", "Ga", "Ga", "Ga", "Ti", "Ti", "Ti", "Ti"], "cartesian_positions_angstrom": [[4.017, 11.352, -15.336], [8.031, 5.328, -15.231], [8.031, 11.342, -15.241], [4.018, 5.343, -15.196], [1.975, 1.06, -14.948], [6.059, 1.06, -14.949], [5.967, 7.21, -14.809], [2.068, 7.21, -14.809], [4.018, 9.048, -14.312], [4.018, 2.908, -14.217], [8.031, 9.036, -14.172], [8.03, 2.908, -14.162], [8.031, 6.743, -13.182], [6.112, 4.815, -13.136], [1.923, 4.815, -13.135], [4.018, 0.508, -13.152], [5.93, 10.661, -13.012], [2.106, 10.661, -13.014], [4.018, 6.654, -12.932], [8.031, 0.482, -12.924], [5.917, 2.049, -12.319], [2.119, 2.049, -12.319], [4.018, 3.867, -11.824], [4.018, 9.324, -11.726], [8.033, 9.669, -11.621], [8.031, 3.402, -11.616], [6.174, 7.737, -11.502], [1.862, 7.735, -11.503], [8.031, 5.769, -10.938], [4.018, 12.035, -10.654], [2.077, 10.292, -10.144], [5.963, 10.291, -10.145], [2.737, 5.721, -10.155], [5.301, 5.724, -10.151], [5.378, 2.068, -9.78], [2.653, 2.067, -9.78], [2.017, 8.088, -8.779], [6.012, 8.088, -8.776], [2.04, 0.065, -8.422], [5.985, 0.064, -8.42], [2.116, 4.028, -8.442], [5.917, 4.027, -8.44], [8.028, 8.062, -7.284], [4.013, 8.055, -7.272], [8.03, 4.036, -7.162], [8.026, 0.011, -7.065], [4.012, 11.946, -6.976], [4.015, 4.057, -6.932], [4.014, 1.987, -5.642], [4.014, 6.112, -5.672], [4.013, 9.936, -5.652], [0.0, 2.052, -5.687], [0.001, 6.067, -5.744], [0.0, 9.992, -5.712], [6.02, 10.033, -4.257], [6.02, 2.007, -4.257], [6.02, 6.02, -4.257], [2.007, 10.033, -4.257], [2.007, 2.007, -4.257], [2.007, 6.02, -4.257], [6.02, 12.04, -2.838], [6.02, 4.013, -2.838], [6.02, 8.027, -2.838], [2.007, 12.04, -2.838], [2.007, 4.013, -2.838], [2.007, 8.027, -2.838], [0.0, 8.027, -1.419], [0.0, 0.0, -1.419], [0.0, 4.013, -1.419], [4.013, 8.027, -1.419], [4.013, 0.0, -1.419], [4.013, 4.013, -1.419], [0.0, 10.033, 0.0], [0.0, 2.007, 0.0], [0.0, 6.02, 0.0], [4.013, 10.033, 0.0], [4.013, 2.007, 0.0], [4.013, 6.02, 0.0], [2.007, 6.02, 1.419], [2.007, 10.033, 1.419], [2.007, 2.007, 1.419], [6.02, 6.02, 1.419], [6.02, 10.033, 1.419], [6.02, 2.007, 1.419], [2.007, 8.027, 2.838], [2.007, 12.04, 2.838], [2.007, 4.013, 2.838], [6.02, 8.027, 2.838], [6.02, 12.04, 2.838], [6.02, 4.013, 2.838], [4.013, 4.013, 4.257], [4.013, 8.027, 4.257], [4.013, 0.0, 4.257], [8.027, 4.013, 4.257], [8.027, 8.027, 4.257], [8.027, 0.0, 4.257], [4.01, 6.053, 5.647], [4.013, 10.046, 5.785], [4.008, 1.969, 5.634], [8.023, 6.055, 5.65], [8.026, 10.044, 5.788], [8.022, 1.97, 5.634], [6.014, 1.916, 7.02], [2.001, 1.916, 7.02], [2.005, 6.125, 7.043], [6.014, 6.125, 7.043], [6.017, 10.101, 7.304], [2.007, 10.102, 7.303], [6.013, 4.027, 8.213], [2.003, 4.027, 8.213], [2.013, 7.983, 8.689], [6.005, 7.983, 8.69], [1.997, 0.155, 8.823], [6.012, 0.156, 8.823], [-0.006, 3.626, 9.47], [4.008, 3.623, 9.477], [8.016, 1.244, 10.08], [4.003, 1.236, 10.074], [-0.005, 8.152, 10.152], [4.008, 8.142, 10.199], [8.01, 10.409, 11.391], [3.996, 10.398, 11.432], [3.994, 4.718, 11.606], [8.008, 4.693, 11.611], [6.007, 0.208, 11.649], [1.99, 0.208, 11.649], [1.935, 6.519, 11.817], [6.053, 6.519, 11.817], [3.996, 2.139, 12.624], [8.009, 2.136, 12.634], [3.995, 8.167, 12.807], [8.008, 8.184, 12.823], [1.992, 3.978, 13.371], [5.998, 3.978, 13.371], [6.02, 9.966, 13.389], [1.972, 9.966, 13.39], [3.996, 11.77, 13.749], [8.009, 11.778, 13.752], [3.995, 5.78, 13.907], [8.008, 5.739, 13.933], [1.995, 1.369, 14.453], [5.995, 1.369, 14.453], [6.018, 7.397, 14.567], [1.971, 7.398, 14.567], [8.008, 3.211, 15.112], [3.995, 3.218, 15.112], [3.995, 9.296, 15.181], [8.008, 9.312, 15.22], [5.995, 11.176, 15.767], [5.99, 5.126, 15.798], [1.997, 11.176, 15.767], [2.0, 5.126, 15.798], [8.008, 7.041, 16.486], [8.008, 1.004, 16.414], [3.994, 7.046, 16.473], [3.995, 1.01, 16.417], [5.999, 8.912, 17.043], [6.001, 2.878, 17.02], [1.99, 8.912, 17.043], [1.989, 2.878, 17.02], [8.008, 10.539, 17.783], [8.008, 4.508, 17.771], [3.995, 10.54, 17.772], [3.995, 4.506, 17.774], [5.998, 6.317, 18.158], [6.004, 0.296, 18.13], [1.991, 6.317, 18.158], [1.986, 0.296, 18.13], [8.008, 8.146, 18.944], [8.008, 2.125, 18.93], [3.995, 8.144, 18.944], [3.995, 2.129, 18.923], [5.999, 9.974, 19.726], [6.002, 3.953, 19.734], [1.99, 9.974, 19.726], [1.988, 3.953, 19.734], [8.008, 5.744, 20.096], [8.008, 11.781, 20.088], [3.995, 5.744, 20.103], [3.995, 11.781, 20.07], [5.999, 7.363, 20.837], [5.998, 1.368, 20.83], [1.991, 7.363, 20.837], [1.992, 1.368, 20.83], [8.008, 9.243, 21.393], [8.008, 3.231, 21.417], [3.995, 9.234, 21.392], [3.995, 3.232, 21.423], [5.986, 11.146, 22.055], [6.0, 5.128, 22.132], [2.005, 11.146, 22.054], [1.993, 5.127, 22.131], [8.009, 7.004, 22.692], [8.008, 0.982, 22.695], [3.996, 6.998, 22.735], [3.995, 1.0, 22.694], [5.981, 8.897, 23.267], [6.018, 2.868, 23.348], [2.01, 8.897, 23.267], [1.973, 2.868, 23.348]]}}, {"contact_face": "(001)", "contact_strains_percent": [1.7, 1.7], "area_angstrom2": 80.5, "formula": "Ga38Ge75Ti35", "electron_barrier_eV": 0.25, "hole_barrier_eV": 0.41, "interface_energy_J_per_m2": 0.8, "rough_electron_barriers_at_the_semiconductors_upper_and_lower_faces_from_the_field_in_its_middle_eV": [0.16, 0.33], "depth_of_the_deepest_atom_whose_bonding_differs_from_the_bulks_angstrom": 4.3, "k_mesh": [4, 4, 1], "largest_force_eV_per_angstrom": 0.092, "relaxation_settled": true, "thickest_mixed_layer_angstrom": 0.4, "contact_atoms": 73, "contact_atoms_over_3.6_angstrom_from_the_semiconductors": 50, "structure_from_the_learned_potential": {"lattice_angstrom": [[-8.027, -4.013, 0.0], [4.013, -8.027, 0.0], [-2.037, 2.052, 35.655]], "species": ["Ga", "Ga", "Ga", "Ga", "Ga", "Ga", "Ga", "Ga", "Ga", "Ga", "Ti", "Ga", "Ti", "Ti", "Ti", "Ti", "Ti", "Ti", "Ti", "Ga", "Ge", "Ge", "Ge", "Ge", "Ge", "Ti", "Ge", "Ge", "Ge", "Ge", "Ge", "Ge", "Ge", "Ge", "Ge", "Ge", "Ge", "Ge", "Ge", "Ge", "Ge", "Ge", "Ge", "Ge", "Ge", "Ge", "Ge", "Ge", "Ge", "Ge", "Ge", "Ge", "Ge", "Ge", "Ge", "Ge", "Ge", "Ge", "Ge", "Ge", "Ge", "Ge", "Ge", "Ge", "Ge", "Ge", "Ge", "Ge", "Ge", "Ge", "Ge", "Ge", "Ge", "Ge", "Ge", "Ge", "Ge", "Ge", "Ge", "Ge", "Ge", "Ge", "Ge", "Ge", "Ge", "Ge", "Ge", "Ge", "Ge", "Ge", "Ge", "Ti", "Ti", "Ge", "Ge", "Ge", "Ge", "Ge", "Ga", "Ti", "Ti", "Ti", "Ti", "Ga", "Ti", "Ti", "Ti", "Ti", "Ga", "Ga", "Ga", "Ga", "Ga", "Ga", "Ga", "Ga", "Ga", "Ga", "Ti", "Ti", "Ti", "Ti", "Ti", "Ti", "Ti", "Ti", "Ga", "Ga", "Ga", "Ga", "Ga", "Ga", "Ga", "Ga", "Ga", "Ga", "Ga", "Ga", "Ti", "Ti", "Ti", "Ti", "Ti", "Ti", "Ti", "Ti", "Ga", "Ga"], "cartesian_positions_angstrom": [[-0.128, -4.002, -13.87], [1.974, -6.166, -13.85], [-2.004, -6.044, -13.852], [-5.983, -5.913, -13.838], [-3.861, -8.071, -13.834], [-1.936, -2.024, -13.817], [-2.065, -10.057, -13.798], [0.01, -0.042, -13.79], [-4.043, -4.088, -13.795], [0.017, -7.979, -13.783], [-4.152, -10.006, -11.955], [2.023, -4.031, -11.959], [0.061, -5.878, -11.928], [0.131, -2.12, -11.915], [-4.052, -6.17, -11.916], [-2.172, -3.936, -11.888], [-1.866, -8.154, -11.831], [1.921, -8.185, -11.806], [-5.914, -3.904, -11.778], [-4.015, -2.026, -11.492], [-1.966, -6.01, -10.199], [1.991, -6.037, -10.1], [-5.976, -6.042, -10.096], [-1.653, -2.007, -10.003], [-2.349, -10.005, -9.997], [0.043, -4.053, -9.822], [-1.975, -7.961, -8.634], [-6.066, -4.022, -8.615], [1.997, -8.018, -8.586], [-2.144, -4.054, -8.529], [-5.853, -8.027, -8.472], [0.002, -8.045, -7.168], [3.995, -8.034, -7.152], [-4.116, -3.972, -7.113], [0.016, -4.024, -7.065], [-3.894, -8.015, -7.079], [0.002, -6.057, -5.692], [-0.001, -1.989, -5.687], [-4.008, -10.052, -5.695], [-4.013, -5.991, -5.69], [-4.015, -1.978, -5.688], [-2.007, -2.007, -4.257], [2.007, -6.02, -4.257], [-6.02, -6.02, -4.257], [-2.007, -10.033, -4.257], [-2.007, -6.02, -4.257], [2.007, -8.027, -2.838], [2.007, -4.013, -2.838], [-6.02, -4.013, -2.838], [-2.007, -8.027, -2.838], [-2.007, -4.013, -2.838], [0.0, -4.013, -1.419], [0.0, 0.0, -1.419], [-4.013, -8.027, -1.419], [-4.013, -4.013, -1.419], [0.0, -8.027, -1.419], [0.0, -2.007, 0.0], [-4.013, -10.033, 0.0], [-4.013, -6.02, 0.0], [-4.013, -2.007, 0.0], [0.0, -6.02, 0.0], [2.007, -6.02, 1.419], [-6.02, -6.02, 1.419], [-2.007, -10.033, 1.419], [-2.007, -6.02, 1.419], [-2.007, -2.007, 1.419], [2.007, -4.013, 2.838], [-6.02, -4.013, 2.838], [-2.007, -8.027, 2.838], [-2.007, -4.013, 2.838], [2.007, -8.027, 2.838], [4.013, -8.027, 4.257], [-4.013, -8.027, 4.257], [-4.013, -4.013, 4.257], [0.0, -8.027, 4.257], [0.0, -4.013, 4.257], [-4.003, -10.035, 5.701], [-4.039, -6.022, 5.706], [-4.028, -2.004, 5.701], [-0.013, -6.024, 5.679], [0.023, -2.003, 5.683], [-1.987, -2.009, 7.085], [-2.014, -6.054, 7.098], [1.992, -6.011, 7.087], [-2.009, -10.137, 7.151], [-6.042, -5.914, 7.154], [-2.018, -8.166, 8.538], [-6.082, -7.904, 8.525], [2.039, -8.108, 8.563], [-2.07, -3.922, 8.576], [-5.948, -4.015, 8.734], [-1.997, -6.073, 9.919], [1.932, -5.983, 9.958], [-3.982, -11.667, 10.126], [-0.064, -4.235, 10.179], [-4.111, -7.951, 10.188], [0.031, -8.097, 10.191], [-3.983, -4.038, 10.307], [-0.041, -1.963, 11.632], [-6.143, -4.147, 11.962], [2.108, -8.118, 12.012], [1.82, -3.873, 12.033], [-1.936, -3.821, 12.053], [-2.03, -8.025, 12.022], [-0.164, -9.985, 12.033], [-0.086, -6.121, 12.03], [-3.87, -6.061, 12.038], [-4.047, -9.871, 12.043], [-5.96, -5.994, 13.943], [-2.108, -1.959, 13.963], [-2.075, -10.144, 13.95], [-4.027, -11.933, 13.961], [1.96, -5.998, 13.97], [-0.044, -4.064, 13.989], [0.073, -8.039, 13.981], [-1.995, -5.886, 13.991], [-4.149, -7.97, 13.985], [-4.045, -3.993, 13.99], [-3.881, -6.064, 15.945], [2.138, -8.076, 15.929], [-6.121, -4.162, 15.938], [-0.091, -6.158, 15.948], [-1.964, -3.823, 15.939], [-3.97, -9.851, 15.925], [-0.201, -9.947, 15.927], [1.817, -3.912, 15.929], [-0.026, -1.982, 15.951], [-2.033, -8.005, 15.949], [-2.159, -1.958, 17.898], [-4.163, -7.988, 17.9], [-2.01, -5.875, 17.901], [-4.026, -11.895, 17.903], [-5.926, -6.02, 17.909], [0.09, -8.024, 17.9], [-4.043, -3.989, 17.901], [1.982, -5.994, 17.905], [-2.058, -10.13, 17.898], [-0.036, -4.105, 17.908], [-3.865, -6.072, 19.864], [2.134, -8.062, 19.869], [-6.112, -4.151, 19.875], [-0.1, -6.16, 19.867], [-1.969, -3.833, 19.86], [-3.969, -9.845, 19.867], [-0.205, -9.936, 19.866], [1.828, -3.926, 19.896], [-0.025, -1.982, 19.848], [-2.034, -8.002, 19.868]]}, "structure_relaxed_in_r2scan": {"lattice_angstrom": [[-8.027, -4.013, 0.0], [4.013, -8.027, 0.0], [-2.04, 2.044, 35.592]], "species": ["Ga", "Ga", "Ga", "Ga", "Ga", "Ga", "Ga", "Ga", "Ga", "Ga", "Ti", "Ga", "Ti", "Ti", "Ti", "Ti", "Ti", "Ti", "Ti", "Ga", "Ge", "Ge", "Ge", "Ge", "Ge", "Ti", "Ge", "Ge", "Ge", "Ge", "Ge", "Ge", "Ge", "Ge", "Ge", "Ge", "Ge", "Ge", "Ge", "Ge", "Ge", "Ge", "Ge", "Ge", "Ge", "Ge", "Ge", "Ge", "Ge", "Ge", "Ge", "Ge", "Ge", "Ge", "Ge", "Ge", "Ge", "Ge", "Ge", "Ge", "Ge", "Ge", "Ge", "Ge", "Ge", "Ge", "Ge", "Ge", "Ge", "Ge", "Ge", "Ge", "Ge", "Ge", "Ge", "Ge", "Ge", "Ge", "Ge", "Ge", "Ge", "Ge", "Ge", "Ge", "Ge", "Ge", "Ge", "Ge", "Ge", "Ge", "Ge", "Ti", "Ti", "Ge", "Ge", "Ge", "Ge", "Ge", "Ga", "Ti", "Ti", "Ti", "Ti", "Ga", "Ti", "Ti", "Ti", "Ti", "Ga", "Ga", "Ga", "Ga", "Ga", "Ga", "Ga", "Ga", "Ga", "Ga", "Ti", "Ti", "Ti", "Ti", "Ti", "Ti", "Ti", "Ti", "Ga", "Ga", "Ga", "Ga", "Ga", "Ga", "Ga", "Ga", "Ga", "Ga", "Ga", "Ga", "Ti", "Ti", "Ti", "Ti", "Ti", "Ti", "Ti", "Ti", "Ga", "Ga"], "cartesian_positions_angstrom": [[-0.128, -4.01, -13.862], [1.985, -6.162, -13.83], [-2.003, -6.043, -13.83], [-5.988, -5.915, -13.808], [-3.84, -8.054, -13.809], [-1.955, -2.009, -13.768], [-2.054, -10.068, -13.746], [0.011, -0.045, -13.757], [-4.031, -4.099, -13.766], [0.005, -7.955, -13.763], [-4.158, -9.982, -11.964], [2.047, -4.022, -11.977], [0.078, -5.853, -11.932], [0.12, -2.139, -11.91], [-4.058, -6.178, -11.888], [-2.179, -3.94, -11.862], [-1.812, -8.133, -11.794], [1.876, -8.188, -11.756], [-5.894, -3.905, -11.737], [-4.008, -2.045, -11.364], [-1.925, -6.016, -10.186], [1.992, -6.034, -10.101], [-5.976, -6.067, -10.09], [-1.607, -2.004, -9.984], [-2.427, -9.984, -9.985], [0.079, -4.054, -9.815], [-1.962, -7.973, -8.623], [-6.072, -4.019, -8.635], [1.987, -8.01, -8.583], [-2.142, -4.056, -8.523], [-5.852, -8.037, -8.451], [0.004, -8.048, -7.148], [3.999, -8.028, -7.159], [-4.126, -3.981, -7.112], [0.012, -4.029, -7.062], [-3.885, -8.015, -7.065], [-0.005, -6.053, -5.686], [-0.007, -1.991, -5.691], [-4.004, -10.057, -5.688], [-4.012, -5.992, -5.679], [-4.015, -1.987, -5.679], [-2.007, -2.007, -4.257], [2.007, -6.02, -4.257], [-6.02, -6.02, -4.257], [-2.007, -10.033, -4.257], [-2.007, -6.02, -4.257], [2.007, -8.027, -2.838], [2.007, -4.013, -2.838], [-6.02, -4.013, -2.838], [-2.007, -8.027, -2.838], [-2.007, -4.013, -2.838], [0.0, -4.013, -1.419], [0.0, 0.0, -1.419], [-4.013, -8.027, -1.419], [-4.013, -4.013, -1.419], [0.0, -8.027, -1.419], [0.0, -2.007, 0.0], [-4.013, -10.033, 0.0], [-4.013, -6.02, 0.0], [-4.013, -2.007, 0.0], [0.0, -6.02, 0.0], [2.007, -6.02, 1.419], [-6.02, -6.02, 1.419], [-2.007, -10.033, 1.419], [-2.007, -6.02, 1.419], [-2.007, -2.007, 1.419], [2.007, -4.013, 2.838], [-6.02, -4.013, 2.838], [-2.007, -8.027, 2.838], [-2.007, -4.013, 2.838], [2.007, -8.027, 2.838], [4.013, -8.027, 4.257], [-4.013, -8.027, 4.257], [-4.013, -4.013, 4.257], [0.0, -8.027, 4.257], [0.0, -4.013, 4.257], [-3.999, -10.039, 5.691], [-4.013, -6.022, 5.694], [-4.03, -2.004, 5.687], [-0.018, -6.019, 5.684], [0.025, -2.004, 5.678], [-1.995, -1.998, 7.082], [-2.013, -6.051, 7.113], [2.002, -6.023, 7.068], [-1.997, -10.142, 7.143], [-6.025, -5.927, 7.136], [-2.022, -8.17, 8.537], [-6.065, -7.936, 8.485], [2.046, -8.079, 8.548], [-2.082, -3.93, 8.568], [-5.945, -4.028, 8.725], [-2.046, -6.104, 9.922], [1.987, -5.971, 9.957], [-3.933, -11.632, 10.137], [-0.073, -4.248, 10.146], [-4.13, -7.944, 10.188], [0.027, -8.049, 10.194], [-4.003, -4.081, 10.303], [-0.057, -1.98, 11.485], [-6.134, -4.21, 11.96], [2.122, -8.144, 12.026], [1.832, -3.842, 12.061], [-1.958, -3.796, 12.048], [-2.025, -8.051, 12.032], [-0.14, -9.963, 12.01], [-0.097, -6.101, 12.035], [-3.879, -6.096, 12.049], [-4.038, -9.882, 12.053], [-5.924, -5.992, 13.962], [-2.143, -1.974, 13.963], [-2.061, -10.16, 13.931], [-4.024, -11.963, 13.936], [1.952, -6.008, 13.97], [-0.048, -4.059, 13.962], [0.071, -8.02, 13.958], [-2.009, -5.882, 13.989], [-4.139, -7.99, 13.988], [-4.049, -3.994, 13.987], [-3.873, -6.08, 15.936], [2.142, -8.1, 15.897], [-6.135, -4.164, 15.924], [-0.108, -6.158, 15.925], [-1.943, -3.819, 15.914], [-3.961, -9.863, 15.897], [-0.198, -9.927, 15.904], [1.811, -3.901, 15.895], [-0.024, -1.983, 15.93], [-2.035, -8.01, 15.922], [-2.164, -1.966, 17.885], [-4.178, -8.008, 17.877], [-2.018, -5.873, 17.88], [-4.034, -11.892, 17.884], [-5.919, -6.02, 17.89], [0.102, -8.018, 17.878], [-4.042, -3.988, 17.88], [1.978, -5.998, 17.884], [-2.048, -10.141, 17.879], [-0.02, -4.121, 17.888], [-3.868, -6.099, 19.837], [2.129, -8.069, 19.856], [-6.126, -4.152, 19.853], [-0.128, -6.163, 19.848], [-1.955, -3.834, 19.827], [-3.953, -9.852, 19.848], [-0.204, -9.917, 19.852], [1.833, -3.923, 19.886], [-0.026, -1.983, 19.827], [-2.039, -8.008, 19.84]]}}], "notes_on_the_results": {"notes": ["at electron barriers under 0.28 eV the Fermi level is inside r²SCAN's own conduction band, whose electrons may hold the barrier up", "at hole barriers under 0.02 eV the Fermi level is inside r²SCAN's own valence band, whose holes may hold the barrier up", "in 2 of its 3 cells the two crystals have mixed, so the interface isn't abrupt: the barrier there is that of the mixed layer found, and not of the contact's own crystal and face, and the interface energy includes the heat of that reaction, as far as this thin cell and short search let it go", "the search could add or remove atoms at the chemical potentials given, as if from a reservoir, and the interface energy includes what that gained; had the two crystals been their only source, with pure elements left over, the same cells would give 1.32 J/m², or less if those elements reacted in turn"]}, "run_times": ["structure search with the learned potential PET-MAD, 3 runs (148 to 200 atoms): 705 to 771 s each on 16 vCPUs (Intel Xeon).", "r²SCAN relaxation in our DFT code, 2 runs (148 to 156 atoms): 158 to 238 s each on 16 vCPUs (AMD EPYC, Intel Xeon).", "r²SCAN single point in our DFT code (156 atoms): 716 s on 60 vCPUs (AMD EPYC).", "r²SCAN relaxation in our DFT code (200 atoms): 174 s on 60 vCPUs (Intel Xeon).", "r²SCAN single point in our DFT code, 2 runs (148 to 200 atoms): 156 to 191 s each on 60 vCPUs (Intel Xeon)."]}